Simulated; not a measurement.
{"formula": "CsGdZnTe3", "space_group": "Cmcm", "property": "relaxed structure and ground state", "method": {"name": "r²SCAN", "program": "VASP 6.6.1", "in_general": "The crystal is relaxed with density functional theory in VASP, a plane-wave PAW code, using r²SCAN, a meta-GGA functional, with spin. DFT starts from a learned potential's guess (PET-MAD or PET-OMat) where that lies near the starting structure, and from the starting structure too where the guess goes far. A few collinear magnetic orders are tried wherever a moment survives, and the relaxation keeps the starting symmetry unless such an order lowers it. All this is at 0 K, for perfectly ordered crystals, without zero-point energy, spin–orbit coupling, a Hubbard U or long-range dispersion forces. VASP gives the energies, forces and stresses, and our own optimiser moves the atoms and the cell, with the stress corrected for the finite cutoff.", "caveats": ["Spin–orbit coupling, which is left out, may narrow this gap. In our tests on 257 tellurides, pooled over methods from PBE and r²SCAN to hybrids and G₀W₀, it took 0.2 eV off the gap in the median, and up to 0.6."]}, "structure": {"cell": {"a": 4.449, "b": 17.08, "c": 11.81}, "sites": [["Cs", "4c", 0, 0.2553, 0.25], ["Gd", "4a", 0, 0, 0], ["Zn", "4c", 0, 0.5383, 0.25], ["Te", "4c", 0, 0.9422, 0.25], ["Te", "8f", 0, 0.3793, 0.5608]], "relaxed_in": "r²SCAN", "starting_structure": "a measured one from the Crystallography Open Database", "before_relaxation": {"space_group": "Cmcm", "cell": {"a": 4.416, "b": 16.715, "c": 11.699}, "sites": [["Cs", "4c", 0, 0.2562, 0.25], ["Gd", "4a", 0, 0, 0], ["Zn", "4c", 0, 0.54, 0.25], ["Te", "4c", 0, 0.9411, 0.25], ["Te", "8f", 0, 0.3762, 0.5584]]}}, "values": {"volume_Å3_per_atom": 37.39, "density_g_per_cm3": 5.47, "formation_energy_eV_per_atom": -1.31, "cohesive_energy_eV_per_atom": 3.47, "band_gap_eV": 1.65, "least_direct_gap_eV": 1.68, "magnetic_order": "antiferromagnetic", "net_spin_moment_μB_per_formula_unit": 0.0, "largest_atomic_spin_moment_μB": 7.02}, "measured": ["Measured at 153 K: a = 4.416 Å, b = 16.715 Å and c = 11.699 Å (Yao et al., Inorganic Chemistry, 2004; COD 4312032). The relaxed volume is 3.9% larger. In the measured cell, the relaxed fractional coordinates put every atom within 0.06 Å of its measured place."], "notes_on_the_results": {"notes": ["Relaxed CsGdZnTe₃: space group Cmcm, 12 atoms in the primitive cell, 37.39 Å³ per atom, 5.47 g/cm³", "Neighbours: Cs has 8 Te (2 at 3.89, 4 at 3.90 and 2 at 4.24 Å). Gd has 6 Te (2 at 3.11 and 4 at 3.12 Å) [GdTe₆ octahedron]. Zn has 4 Te (2 at 2.64 and 2 at 2.76 Å) [ZnTe₄ tetrahedron, angles 107 to 116°]. Te1 has 2 Zn at 2.76 Å (107° apart), 2 Gd at 3.11 Å and 2 Cs at 3.89 Å. Te2 has 1 Zn at 2.64 Å, 2 Gd at 3.12 Å and 3 Cs (2 at 3.90 and 1 at 4.24 Å). The shortest Gd–Zn distance is 3.75 Å.", "Formation energy: −1.310 eV per atom, from bcc Cs (space group Im-3m), ferromagnetic hcp Gd (space group P6_3/mmc), hcp Zn (space group P6_3/mmc) and trigonal Te (space group P3_121).", "Magnetism: antiferromagnetic, with no net moment. Spins are parallel out to 4.45 Å, and opposed in all of the Gd–Gd pairs at 5.90 Å and in all at 7.39 Å. The spins form alternating (001) layers, 5.9 Å apart. The pairs that Te bridges at over 140° are Gd–Te–Gd at 5.90 Å (143°), all opposed. The moments within atomic spheres, whose radii are about 0.4 of each atom's shortest bond and so grow with it, are Gd ±7.02 μB.", "No state is clearly lower than this one, of those found from nine collinear starts. On the structure relaxed from parallel spins, rougher runs with fewer k-points give the states these energies in meV per Gd, by the share of Gd–Gd pairs that are opposed: all at 4.45 Å, all at 5.91 Å and half at 8.83 Å, −3.1; all at 4.45 Å, half at 5.91 Å and half at 8.83 Å, −2.2; none at 4.45 Å, all at 5.91 Å and all at 8.83 Å, −1.8; this order (none at 4.45 Å, all at 5.91 Å and none at 8.83 Å), −1.8; parallel, 0. With each relaxed and with the full k-points, this state lies 1.4 meV per Gd below parallel spins. The list leaves out further states, from −1.3 up.", "Band gap (r²SCAN): 1.65 eV, indirect, from Γ to the zone-boundary point k = (0, 1, 0.5). The least direct gap is 1.68 eV, at Γ. Spin–orbit coupling, which is left out, may narrow this gap. In our tests on 257 tellurides, pooled over methods from PBE and r²SCAN to hybrids and G₀W₀, it took 0.2 eV off the gap in the median, and up to 0.6. Here k is in the reciprocal axes of the conventional cell."]}, "run_times": {"this_calculation": ["VASP, r²SCAN single point, 7 runs (spin-polarised, light settings): from 4.2 min (12 atoms, 12 k-points) to 14 min (24 atoms, 6 k-points) on 4 vCPUs (Intel Xeon), summing to 54 min.", "VASP, r²SCAN single point, 5 runs (24 atoms, spin-polarised, light settings): from 4.9 min (6 k-points) to 11 min (12 k-points) on 16 vCPUs, summing to 42 min.", "The learned potential PET-OMat, finite-difference Hessian to precondition DFT's relaxation, 5 runs: from 8 s to 12 s (both of those: 12 atoms) on 4 vCPUs (Intel Xeon), summing to 48 s.", "VASP, r²SCAN relaxation, 3 runs (12 atoms, spin-polarised): from 12 min (12 k-points, 4 steps) to 19 min (80 k-points, 3 steps) on 16 vCPUs, summing to 50 min.", "VASP, r²SCAN relaxation, 2 runs (spin-polarised, 3 steps): 20 min (12 atoms, 80 k-points) and 53 min (24 atoms, 40 k-points) on 32 vCPUs.", "VASP, r²SCAN single point with band energies (12 atoms, 80 k-points, bands at 88 k-points, spin-polarised): 29 min on 16 vCPUs (AMD EPYC).", "Together these used 75 vCPU-hours."]}}